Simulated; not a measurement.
{"formula": "Y5Si3", "space_group": "P6_3/mcm", "property": "orbital make-up of the electronic states", "method": {"name": "r²SCAN, with Löwdin's projections of the states", "program": "our DFT code", "known_error": "In our tests on 61 crystals, our DFT code and VASP agreed within 0.05 eV on a centre and 1 point on a share nine times in ten, but another choice of orbitals often changes a share by 10 to 60% of itself, and typically moves a centre by 0.1 eV, or by 0.3 for an early metal's d and 0.7 for a metal's p."}, "notes": ["Our DFT code projects the states on free atoms' orbitals, made orthogonal by Löwdin's method, and our own script averages over energy, so counts and shares are approximate.", "A shell's centre is the mean energy of the middle 80% of its filled states, over all its element's atoms, and its marks are the means around their 10% and 90% points. Its count includes its share of the bonds, so a formally empty shell has one too.", "Energies are from the Fermi level, and states are counted down to −17 eV. A shell may have gaps between its marks, so its centre is a mean and needn't be a level. Weight in a distant band can pull a mark far out, and the centre too.", "Densities of states are of both spins, and are converged to about 5%, except beside narrow peaks and in dips. Those at the Fermi level are averaged over about 0.1 eV, so beside a steep edge they take in its tail.", "The rest of the states lies in shells that aren't named, such as most elements' outer s, or in no orbital, as between the atoms. Most metals' empty p shells aren't projected on, so their neighbours' counts and shares take in part of that weight.", "The d shell of Y is wide enough to take in part of the neighbours' states, so its weight in the filled states and at the Fermi level can be too high."], "caution": "The crystal's structure or ground state is in some doubt; see the notes after the results.", "values": {"filled_shells": {"Y 4d": {"electrons_per_atom": 2.0, "centre_eV": -1.87, "lower_mark_eV": -5.9, "upper_mark_eV": -0.3}, "Si 3p": {"electrons_per_atom": 3.2, "centre_eV": -2.1, "lower_mark_eV": -3.5, "upper_mark_eV": -1.1}}, "states_at_the_fermi_level_per_eV_per_atom": 0.51, "mean_states_per_eV_per_atom_in_ranges_from_the_fermi_level": {"−1.5 to 0 eV": 0.67, "−0.3 to 0 eV": 0.53, "0 to 0.3 eV": 0.57, "0 to 1.5 eV": 0.76}, "shares_at_the_fermi_level_percent": {"Y 4d": 87, "Si 3p": 6, "the rest": 7}, "states_at_the_fermi_level_per_eV_per_atom_of_its_element": {"Y 4d": 0.71, "Si 3p": 0.075}}, "structure": {"cell": {"a": 8.455, "c": 6.401}, "sites": [["Y", "4d", "1/3", "2/3", 0], ["Y", "6g", 0.2435, 0, 0.25], ["Si", "6g", 0.6062, 0, 0.25]], "relaxed_in": "r²SCAN", "starting_structure": "a calculated one from the Materials Project"}, "ground_state": {"method": "r²SCAN", "program": "our DFT code", "energy_above_hull_meV_per_atom": 0, "magnetic_order": "none"}, "notes_on_the_results": {"notes": ["Within 1.5 eV of the Fermi level the density of states, per eV and atom and averaged over about 0.1 eV, is highest (1.73) at −1.15 eV. It stays above half of that from −1.38 to −1.02 eV. Within 1.5 eV of the Fermi level it is lowest (0.12) at −0.80 eV.", "The remaining notes are on the crystal's structure and ground state.", "Learned potentials relaxed some other structures of this formula and put them higher, and DFT didn't calculate them, so one may still be lower."]}, "run_times": {"this_property": ["Our DFT code, r²SCAN single point with density of states (16 atoms, 150 k-points, 810-point k-mesh for the density of states): 19 s on 16 vCPUs (AMD EPYC)."]}}